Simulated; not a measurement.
{"series": "SiCl4* → SiCl3* + Cl* on δ-Ni₂Si(100)", "what_changes": "the layer that covers the face", "about": "These values are gathered from the members' own records, and the series may have further members that aren't given here. A pair of members is compared in the methods that have both. The methods disagree on it if two put it in opposite orders, each by more than any stated margin, and it's otherwise too close to tell if one is within that margin. Signs are counted likewise. A percentage is null where the mean size is within the margin. Agreement between methods doesn't show that they're right.", "quantities": [{"quantity": "the top above the free molecule, in eV", "methods_and_checks": ["Plane-wave PAW DFT. rev-vdW-DF2 made the structures and vibrations, from starts that learned potentials proposed, and r²SCAN+rVV10, optB88-vdW and RPBE are single points on those structures. optB88-vdW is close kin to rev-vdW-DF2, so their agreement shows little. RPBE has no dispersion, so it binds large fragments too weakly, to the slab and to each other. A star marks what is adsorbed. Energies are electronic, with no zero-point energy unless they say so. PET-MAD ran with D3 dispersion. A covered cell keeps its whole layer, and no barrier to getting through that is counted. Against 15 barriers of small molecules on Ru, Rh, Ir and NiAl, derived from measurements (three are those of functionals that match molecular beams, one of them RPBE), the mean absolute error was 0.41 eV (46% of the mean size) in rev-vdW-DF2, 0.50 (55%) in r²SCAN+rVV10, 0.35 (39%) in optB88-vdW and 0.16 (18%) in RPBE. On average rev-vdW-DF2 put the 7 from the gas 0.56 eV (77%) too low, the 5 splittings on the surface 0.29 eV (31%) too low and the 3 recombinations 0.28 eV (22%) too high. In rev-vdW-DF2, 29 differences between them of over 0.2 eV (0.87 on average) were 58% off, and 86% had the right sign. So rev-vdW-DF2 missed our pass mark (0.2 eV and 25%, with differences under 50% off and 85% right in sign). RPBE met it. Trends between faces are barely tested. No measured case had a halogen, a precursor or a large ligand, or was on Mo or a silicide. That check is of clean faces. Among spectators only two values were checked, water's binding among O on Ru and CO's barrier to burning among O on Rh (with 0.44 of a layer, against the measured 0.5), and the mean absolute error was 0.18 eV (20% of the mean size) in rev-vdW-DF2, 0.33 (37%) in r²SCAN+rVV10, 0.18 (21%) in optB88-vdW and 0.27 (30%) in RPBE. These are too few for a pass."], "members": [{"member": "none", "note": "The saddle's mode hardly changes the reacting Si–Cl distance, so it's mainly another motion, such as a turn, a slide or an approach to the slab.", "rev-vdW-DF2": -0.55, "r²SCAN+rVV10": -0.7, "optB88-vdW": -0.55, "RPBE": 0.59}, {"member": "CH2CHCH2*, 3 in the cell, or 2.9 a nm²", "note": "Its own record lists doubts. ", "rev-vdW-DF2": 0.48, "r²SCAN+rVV10": 0.41, "optB88-vdW": 0.35, "RPBE": 2.15}, {"member": "PF3*, 3 in the cell, or 2.9 a nm²", "note": "The saddle's mode hardly changes the reacting Si–Cl distance, so it's mainly another motion, such as a turn, a slide or an approach to the slab. Its own record lists doubts. ", "rev-vdW-DF2": -0.19, "r²SCAN+rVV10": -0.24, "optB88-vdW": -0.35, "RPBE": 1.39}, {"member": "SiCl*, 4 in the cell, or 3.8 a nm²", "note": "The saddle's mode hardly changes the reacting Si–Cl distance, so it's mainly another motion, such as a turn, a slide or an approach to the slab. Its own record lists doubts.", "rev-vdW-DF2": -0.49, "r²SCAN+rVV10": -0.66, "optB88-vdW": -0.54, "RPBE": 1.03}, {"member": "CO*, 6 in the cell, or 5.7 a nm²", "note": "Its own record lists doubts. ", "rev-vdW-DF2": 0.14, "r²SCAN+rVV10": 0.07, "optB88-vdW": -0.01, "RPBE": 1.6}, {"member": "Cl*, 6 in the cell, or 5.7 a nm²", "note": "The reactants are still whole on both sides of this saddle, so it only changes how they're bound. Its own record lists doubts.", "rev-vdW-DF2": 0.04, "r²SCAN+rVV10": -0.07, "optB88-vdW": -0.05, "RPBE": 1.57}, {"member": "O*, 8 in the cell, or 7.6 a nm²", "note": "Its own record lists doubts.", "rev-vdW-DF2": -0.04, "r²SCAN+rVV10": -0.22, "optB88-vdW": -0.08, "RPBE": 1.45}, {"member": "Si*, 14 in the cell, or 13.4 a nm²", "note": "The saddle's mode hardly changes the reacting Si–Cl distance, so it's mainly another motion, such as a turn, a slide or an approach to the slab. Its own record lists doubts.", "rev-vdW-DF2": 0.06, "r²SCAN+rVV10": 0.12, "optB88-vdW": 0.01, "RPBE": 1.06}, {"member": "Si*, 16 in the cell, or 15.3 a nm²", "rev-vdW-DF2": 0.21, "r²SCAN+rVV10": 0.36, "optB88-vdW": 0.1, "RPBE": 1.18}, {"member": "Ni*, 24 in the cell, or 22.9 a nm²", "note": "The saddle's mode hardly changes the reacting Cl–Si distance, so it's mainly another motion, such as a turn, a slide or an approach to the slab. Its own record lists doubts.", "rev-vdW-DF2": -0.83, "r²SCAN+rVV10": -0.95, "optB88-vdW": -0.89, "RPBE": 0.4}], "agreement": {"margin": 0.05, "all methods but RPBE": {"on_each_member's_sign": {"agree": 6, "disagree": 0, "too_close_to_tell": 4}, "on_each_pair's_order": {"agree": 38, "disagree": 0, "too_close_to_tell": 7}}, "all methods": {"on_each_member's_sign": {"agree": 2, "disagree": 6, "too_close_to_tell": 2}, "on_each_pair's_order": {"agree": 31, "disagree": 7, "too_close_to_tell": 7}}, "r²SCAN+rVV10 against rev-vdW-DF2": {"on_each_member's_sign": {"agree": 8, "disagree": 0, "too_close_to_tell": 2}, "on_each_pair's_order": {"agree": 40, "disagree": 0, "too_close_to_tell": 5}, "mean_difference": -0.071, "mean_absolute_difference_as_percent_of_the_mean_size": 37.3, "mean_absolute_difference_in_changes_between_members_as_percent_of_their_mean_size": 25.0}, "optB88-vdW against rev-vdW-DF2": {"on_each_member's_sign": {"agree": 6, "disagree": 0, "too_close_to_tell": 4}, "on_each_pair's_order": {"agree": 40, "disagree": 0, "too_close_to_tell": 5}, "mean_difference": -0.084, "mean_absolute_difference_as_percent_of_the_mean_size": 27.7, "mean_absolute_difference_in_changes_between_members_as_percent_of_their_mean_size": 13.4}, "RPBE against rev-vdW-DF2": {"on_each_member's_sign": {"agree": 4, "disagree": 4, "too_close_to_tell": 2}, "on_each_pair's_order": {"agree": 36, "disagree": 6, "too_close_to_tell": 3}, "mean_difference": 1.36, "mean_absolute_difference_as_percent_of_the_mean_size": 448.5, "mean_absolute_difference_in_changes_between_members_as_percent_of_their_mean_size": 62.6}}}]}